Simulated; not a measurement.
{"material": "amorphous Ba₂Y₂O₅ on InP", "family": "amorphous insulators on silicon, germanium and other cubic channels", "design": {"channel": "InP", "host": "Y", "guest": "Ba", "share": 0.5, "nitrogen": 0}, "what": "one periodic stack of amorphous Ba₂Y₂O₅ and InP(001), with two interfaces", "formula": "Ba28In48Y28O82P40", "method": "A stack is periodic, with two abrupt interfaces on InP(001), and has no native oxide, interlayer, hydrogen or fixed charge. Both of the channel's faces end in In. The insulator has just enough extra anions to take the electrons of the faces' cut bonds. The insulator was melted and quenched between the faces by the learned potential PET-MAD, with every mass set to 25 u, under restraints that keep the channel whole, its back bonds free of anions, the anions apart and the film unpolarised. Then r²SCAN relaxed it for up to about eight steps at one k-point, with the channel's inner planes held, and lined up the two sides by the potentials at their atoms. The insulator's edges are medians over 6 cells of the glass alone, which PET-MAD quenched and r²SCAN relaxed. They are from PBE0 with 1/ε∞ of exact exchange, in one snapshot of PET-MAD's zero-point and 300 K vibrations. The channel's edges are HSE06's at r²SCAN's lattice, with the valence edge raised as spin–orbit coupling raises r²SCAN's. The code is our DFT code, but for the channel's lattice and spin–orbit shift and the glass's ε∞, which are VASP's.", "check_against_measurements": {"summary": "This method failed its check, against internal photoemission from one group on 12 channels and photoemission from seven groups on silicon. Between channels, a change in the insulator's conduction edge over the channel's valence edge was 0.68 eV off (root mean square), where 0.5 was allowed and predicting no change gives 0.70. A change of insulator was 0.69 eV off for electrons, against 0.64, and 0.87 for holes, against 0.92. Without silica, both were about twice as far off as predicting no change. Against internal photoemission, the conduction edges of insulators other than silica lay 0.5 eV too low on silicon, on average, and 0.5 eV too high on germanium. Barriers for holes were 0.7 eV too high on average, and Al₂O₃'s and HfO₂'s on silicon 0.9 to 2.3 eV too high. Nine of the alloy channels weren't compared, SiGe among them. The channel's gap, which the barrier for electrons subtracts, is unchecked, as are the density, the permittivity and the bonds.", "properties": {}}, "caveats": ["The potential feels no long-range field, and it sets where the ions near the interface end up, and so the interface's dipole. Melting eight pairs again in r²SCAN moved their mean barriers by up to 0.7 eV, and the standard errors leave that out.", "A stack has a gap if r²SCAN gives it over 0.3 eV at its one k-point. The others are averaged in, and the mean is unsound if they are the majority.", "By our own rule, a cell is partly crystallised if its cations' strongest Bragg peak is over half a perfect crystal's. Glassy ones have 0.15 to 0.4 of it, and some lie between.", "The hybrid's gaps of these glasses can miss those of real films by about 2 eV either way. Silica's is 9.9 eV against a measured 8.9 (Afanas'ev and Stesmans, 2000)."], "this_stack": {"electron_barrier_ev": 2.184, "hole_barrier_ev": 1.0, "r2scan_gap_at_one_k_point_ev": 1.713}, "mean_of_all_stacks": {"electron_barrier_ev": 1.801, "hole_barrier_ev": 1.383, "percent_with_a_gap": 100.0}, "partly_crystallised": false, "strongest_bragg_peak_of_the_cations": 0.287, "mean_atom_of_the_channel_faces": {"bonds_to_insulator_anions": 2.062, "bonds_to_insulator_cations": 0.0, "bonds_along_the_face": 0.0, "share_with_under_four_bonds": 0.0}, "largest_force_left_ev_angstrom": 0.079, "quench_ps": 14.1, "structure_from_learned_potential": {"lattice_angstrom": [[11.81, 0.0, 0.0], [0.0, 11.81, 0.0], [0.0, 0.0, 36.372]], "sites_fractional": [["In", 0.982, 0.9936, 0.3961], ["In", 0.2749, 0.2747, 0.4087], ["In", 0.014, 0.516, 0.4091], ["In", 0.227, 0.746, 0.4095], ["In", 0.503, 0.0148, 0.4077], ["In", 0.7103, 0.2472, 0.4043], ["In", 0.4933, 0.498, 0.4117], ["In", 0.7683, 0.7492, 0.4069], ["P", 0.1285, 0.3787, 0.3687], ["P", 0.372, 0.1285, 0.3661], ["P", 0.125, 0.8751, 0.3624], ["P", 0.3716, 0.6317, 0.3719], ["P", 0.6096, 0.384, 0.3637], ["P", 0.8648, 0.1413, 0.3655], ["P", 0.6218, 0.8698, 0.3704], ["P", 0.8752, 0.615, 0.3644], ["In", 0.0038, 0.256, 0.3253], ["In", 0.2517, 0.0028, 0.3241], ["In", 0.9968, 0.7459, 0.3238], ["In", 0.2519, 0.5035, 0.3263], ["In", 0.4963, 0.2484, 0.3237], ["In", 0.7461, 0.9973, 0.3261], ["In", 0.4984, 0.75, 0.3269], ["In", 0.7471, 0.4972, 0.324], ["P", 0.125, 0.125, 0.2841], ["P", 0.375, 0.375, 0.2841], ["P", 0.125, 0.625, 0.2841], ["P", 0.375, 0.875, 0.2841], ["P", 0.625, 0.125, 0.2841], ["P", 0.875, 0.375, 0.2841], ["P", 0.625, 0.625, 0.2841], ["P", 0.875, 0.875, 0.2841], ["In", 0.0, 0.0, 0.2435], ["In", 0.25, 0.25, 0.2435], ["In", 0.0, 0.5, 0.2435], ["In", 0.25, 0.75, 0.2435], ["In", 0.5, 0.0, 0.2435], ["In", 0.75, 0.25, 0.2435], ["In", 0.5, 0.5, 0.2435], ["In", 0.75, 0.75, 0.2435], ["P", 0.125, 0.375, 0.2029], ["P", 0.375, 0.125, 0.2029], ["P", 0.125, 0.875, 0.2029], ["P", 0.375, 0.625, 0.2029], ["P", 0.625, 0.375, 0.2029], ["P", 0.875, 0.125, 0.2029], ["P", 0.625, 0.875, 0.2029], ["P", 0.875, 0.625, 0.2029], ["In", 0.0, 0.25, 0.1623], ["In", 0.25, 0.0, 0.1623], ["In", 0.0, 0.75, 0.1623], ["In", 0.25, 0.5, 0.1623], ["In", 0.5, 0.25, 0.1623], ["In", 0.75, 0.0, 0.1623], ["In", 0.5, 0.75, 0.1623], ["In", 0.75, 0.5, 0.1623], ["P", 0.125, 0.125, 0.1218], ["P", 0.375, 0.375, 0.1218], ["P", 0.125, 0.625, 0.1218], ["P", 0.375, 0.875, 0.1218], ["P", 0.625, 0.125, 0.1218], ["P", 0.875, 0.375, 0.1218], ["P", 0.625, 0.625, 0.1218], ["P", 0.875, 0.875, 0.1218], ["In", 0.0007, 0.9978, 0.0817], ["In", 0.2472, 0.2537, 0.0792], ["In", 0.0039, 0.4977, 0.0783], ["In", 0.2488, 0.7522, 0.0801], ["In", 0.4992, 0.9983, 0.0821], ["In", 0.7552, 0.2468, 0.0824], ["In", 0.5006, 0.4998, 0.0817], ["In", 0.7556, 0.7473, 0.0807], ["P", 0.1218, 0.3694, 0.0316], ["P", 0.3805, 0.127, 0.0411], ["P", 0.1232, 0.8799, 0.0389], ["P", 0.3749, 0.6223, 0.0399], ["P", 0.6333, 0.3751, 0.0437], ["P", 0.8821, 0.1259, 0.0402], ["P", 0.6278, 0.8768, 0.0411], ["P", 0.8847, 0.6309, 0.0366], ["In", 0.0123, 0.2145, 0.9905], ["In", 0.2456, 0.016, 0.0014], ["In", 0.019, 0.7472, 0.9938], ["In", 0.2547, 0.5032, 0.9943], ["In", 0.5094, 0.254, 0.0032], ["In", 0.7346, 0.0257, 0.0026], ["In", 0.5282, 0.7267, 0.0041], ["In", 0.7602, 0.4916, 0.0026], ["Y", 0.5056, 0.5101, 0.9423], ["Ba", 0.8862, 0.6729, 0.553], ["O", 0.6628, 0.6382, 0.7825], ["Y", 0.9957, 0.802, 0.4602], ["O", 0.1364, 0.0609, 0.6037], ["O", 0.9854, 0.829, 0.5173], ["Ba", 0.6436, 0.1162, 0.5769], ["Ba", 0.2063, 0.0789, 0.727], ["O", 0.5755, 0.2401, 0.6379], ["O", 0.2404, 0.7773, 0.8962], ["O", 0.3198, 0.2024, 0.6176], ["O", 0.0136, 0.8638, 0.8596], ["O", 0.0913, 0.6557, 0.4301], ["Y", 0.6741, 0.7818, 0.7465], ["Ba", 0.5114, 0.2427, 0.8683], ["O", 0.6927, 0.929, 0.7817], ["Ba", 0.4124, 0.3904, 0.6025], ["Y", 0.2951, 0.7359, 0.949], ["O", 0.6323, 0.1549, 0.9768], ["O", 0.4015, 0.0407, 0.7625], ["O", 0.3986, 0.3594, 0.9747], ["Ba", 0.3051, 0.7976, 0.7207], ["Ba", 0.939, 0.3599, 0.5532], ["O", 0.9501, 0.8034, 0.7769], ["O", 0.398, 0.2589, 0.812], ["O", 0.9775, 0.8039, 0.9426], ["O", 0.5263, 0.7084, 0.7172], ["O", 0.8151, 0.4231, 0.954], ["O", 0.4425, 0.1418, 0.5373], ["Y", 0.3459, 0.9345, 0.8048], ["O", 0.6678, 0.2149, 0.7282], ["O", 0.198, 0.0519, 0.8293], ["Y", 0.6496, 0.9883, 0.8373], ["O", 0.2958, 0.5918, 0.743], ["Ba", 0.8872, 0.9893, 0.9036], ["O", 0.1904, 0.8821, 0.7742], ["Ba", 0.2109, 0.7754, 0.5298], ["O", 0.1973, 0.8323, 0.4577], ["O", 0.8637, 0.2583, 0.7799], ["O", 0.7598, 0.3148, 0.4529], ["Ba", 0.4429, 0.8108, 0.6067], ["O", 0.1994, 0.4344, 0.6326], ["Ba", 0.2238, 0.4267, 0.5055], ["O", 0.9637, 0.6186, 0.6151], ["Y", 0.5928, 0.6012, 0.6716], ["O", 0.6127, 0.6924, 0.6221], ["O", 0.426, 0.4487, 0.531], ["Y", 0.1268, 0.2583, 0.6298], ["Ba", 0.2193, 0.9955, 0.898], ["O", 0.7679, 0.5162, 0.5245], ["Y", 0.5723, 0.332, 0.6898], ["O", 0.4302, 0.7999, 0.5364], ["O", 0.4069, 0.987, 0.4537], ["O", 0.8288, 0.683, 0.456], ["Y", 0.4959, 0.2048, 0.764], ["O", 0.3179, 0.9608, 0.6656], ["Y", 0.2795, 0.2644, 0.9371], ["Ba", 0.9672, 0.0308, 0.5598], ["Ba", 0.9062, 0.5639, 0.6798], ["Ba", 0.8227, 0.7302, 0.8294], ["O", 0.8194, 0.025, 0.609], ["O", 0.7379, 0.9459, 0.9541], ["Ba", 0.5256, 0.9827, 0.9317], ["O", 0.6052, 0.365, 0.9218], ["O", 0.6427, 0.1661, 0.8076], ["Y", 0.229, 0.233, 0.8248], ["Y", 0.784, 0.4991, 0.4673], ["O", 0.0338, 0.0103, 0.4506], ["Ba", 0.2833, 0.4104, 0.7059], ["Ba", 0.7722, 0.032, 0.4758], ["Y", 0.4598, 0.9669, 0.5122], ["O", 0.5948, 0.5844, 0.8952], ["O", 0.7114, 0.4683, 0.6885], ["O", 0.8819, 0.177, 0.5193], ["Ba", 0.9788, 0.2356, 0.4603], ["O", 0.8642, 0.0427, 0.83], ["Y", 0.8042, 0.211, 0.8348], ["O", 0.9794, 0.0472, 0.753], ["Ba", 0.1045, 0.6251, 0.7815], ["Y", 0.4363, 0.1096, 0.6529], ["Y", 0.0354, 0.9534, 0.8051], ["Y", 0.0577, 0.7203, 0.8895], ["Ba", 0.5198, 0.2968, 0.4879], ["O", 0.9693, 0.4496, 0.4591], ["O", 0.6371, 0.978, 0.5204], ["O", 0.4663, 0.4754, 0.6651], ["O", 0.877, 0.6201, 0.8927], ["Y", 0.7498, 0.4895, 0.9004], ["O", 0.2164, 0.7599, 0.607], ["Y", 0.7784, 0.0884, 0.7574], ["O", 0.1646, 0.2815, 0.7722], ["O", 0.6276, 0.5928, 0.9821], ["Y", 0.4688, 0.5969, 0.7641], ["O", 0.3235, 0.5432, 0.9416], ["O", 0.4184, 0.2209, 0.7044], ["Ba", 0.7399, 0.4348, 0.7602], ["O", 0.9537, 0.2742, 0.6133], ["O", 0.8669, 0.8864, 0.4221], ["Y", 0.135, 0.5884, 0.605], ["O", 0.2483, 0.9972, 0.5208], ["O", 0.4194, 0.7548, 0.7967], ["O", 0.3105, 0.9194, 0.9606], ["O", 0.9788, 0.4703, 0.7399], ["O", 0.2034, 0.2075, 0.455], ["O", 0.1146, 0.5711, 0.5472], ["O", 0.8009, 0.7437, 0.7048], ["O", 0.8283, 0.3461, 0.8747], ["Y", 0.1672, 0.9123, 0.6375], ["O", 0.4688, 0.9631, 0.854], ["Y", 0.0114, 0.2931, 0.744], ["Ba", 0.7271, 0.8782, 0.6461], ["O", 0.3849, 0.3812, 0.4366], ["O", 0.0865, 0.2403, 0.6892], ["Ba", 0.0298, 0.4279, 0.8895], ["O", 0.076, 0.5862, 0.8486], ["O", 0.3868, 0.1445, 0.9178], ["O", 0.5172, 0.4149, 0.7494], ["O", 0.6178, 0.1239, 0.4316], ["O", 0.1505, 0.6437, 0.9772], ["O", 0.4838, 0.7466, 0.9489], ["Ba", 0.8281, 0.1734, 0.6582], ["Ba", 0.7465, 0.7445, 0.9361], ["Ba", 0.4793, 0.737, 0.8642], ["O", 0.797, 0.9931, 0.7052], ["O", 0.6993, 0.1287, 0.8861], ["Y", 0.2203, 0.0198, 0.4635], ["O", 0.6957, 0.8475, 0.8733], ["O", 0.1592, 0.2778, 0.5515], ["O", 0.0867, 0.8664, 0.688], ["Ba", 0.5536, 0.6139, 0.5223], ["O", 0.9176, 0.1835, 0.945], ["O", 0.201, 0.2931, 0.8837], ["Y", 0.7447, 0.2426, 0.9336], ["Y", 0.9394, 0.8813, 0.7222], ["Y", 0.2674, 0.1371, 0.5617], ["O", 0.1661, 0.1457, 0.9692], ["O", 0.5454, 0.9886, 0.6235], ["O", 0.5948, 0.5297, 0.456]]}, "structure_after_r2scan": {"lattice_angstrom": [[11.81, 0.0, 0.0], [0.0, 11.81, 0.0], [0.0, 0.0, 36.372]], "sites_fractional": [["In", 0.9828, 0.9926, 0.3966], ["In", 0.277, 0.274, 0.4099], ["In", 0.0128, 0.5175, 0.4084], ["In", 0.2272, 0.7468, 0.4091], ["In", 0.5028, 0.0158, 0.409], ["In", 0.7111, 0.2479, 0.4048], ["In", 0.4941, 0.4962, 0.4129], ["In", 0.7693, 0.7491, 0.4079], ["P", 0.13, 0.3782, 0.369], ["P", 0.3721, 0.1282, 0.3665], ["P", 0.1254, 0.8755, 0.362], ["P", 0.3725, 0.6305, 0.3722], ["P", 0.6099, 0.3844, 0.3639], ["P", 0.8651, 0.1408, 0.3657], ["P", 0.6212, 0.8699, 0.3713], ["P", 0.8736, 0.6165, 0.3641], ["In", 0.0042, 0.2557, 0.3257], ["In", 0.2521, 0.0032, 0.3242], ["In", 0.9969, 0.7459, 0.3242], ["In", 0.2525, 0.5032, 0.3269], ["In", 0.4965, 0.2482, 0.3243], ["In", 0.7457, 0.9968, 0.3269], ["In", 0.4987, 0.7499, 0.3274], ["In", 0.747, 0.497, 0.3241], ["P", 0.125, 0.125, 0.2841], ["P", 0.375, 0.375, 0.2841], ["P", 0.125, 0.625, 0.2841], ["P", 0.375, 0.875, 0.2841], ["P", 0.625, 0.125, 0.2841], ["P", 0.875, 0.375, 0.2841], ["P", 0.625, 0.625, 0.2841], ["P", 0.875, 0.875, 0.2841], ["In", 0.0, 0.0, 0.2435], ["In", 0.25, 0.25, 0.2435], ["In", 0.0, 0.5, 0.2435], ["In", 0.25, 0.75, 0.2435], ["In", 0.5, 0.0, 0.2435], ["In", 0.75, 0.25, 0.2435], ["In", 0.5, 0.5, 0.2435], ["In", 0.75, 0.75, 0.2435], ["P", 0.125, 0.375, 0.2029], ["P", 0.375, 0.125, 0.2029], ["P", 0.125, 0.875, 0.2029], ["P", 0.375, 0.625, 0.2029], ["P", 0.625, 0.375, 0.2029], ["P", 0.875, 0.125, 0.2029], ["P", 0.625, 0.875, 0.2029], ["P", 0.875, 0.625, 0.2029], ["In", 0.0, 0.25, 0.1623], ["In", 0.25, 0.0, 0.1623], ["In", 0.0, 0.75, 0.1623], ["In", 0.25, 0.5, 0.1623], ["In", 0.5, 0.25, 0.1623], ["In", 0.75, 0.0, 0.1623], ["In", 0.5, 0.75, 0.1623], ["In", 0.75, 0.5, 0.1623], ["P", 0.125, 0.125, 0.1218], ["P", 0.375, 0.375, 0.1218], ["P", 0.125, 0.625, 0.1218], ["P", 0.375, 0.875, 0.1218], ["P", 0.625, 0.125, 0.1218], ["P", 0.875, 0.375, 0.1218], ["P", 0.625, 0.625, 0.1218], ["P", 0.875, 0.875, 0.1218], ["In", 0.0023, 0.9962, 0.0816], ["In", 0.2483, 0.2517, 0.0785], ["In", 0.0051, 0.4962, 0.0778], ["In", 0.2497, 0.7507, 0.0797], ["In", 0.5001, 0.997, 0.0817], ["In", 0.7559, 0.2456, 0.0821], ["In", 0.5029, 0.4974, 0.0815], ["In", 0.7554, 0.7467, 0.0803], ["P", 0.1215, 0.3657, 0.0317], ["P", 0.3823, 0.1253, 0.0407], ["P", 0.1231, 0.8775, 0.0388], ["P", 0.3761, 0.6185, 0.0404], ["P", 0.6327, 0.3712, 0.0431], ["P", 0.8833, 0.124, 0.0405], ["P", 0.6268, 0.8741, 0.0406], ["P", 0.8843, 0.6289, 0.0368], ["In", 0.0133, 0.2092, 0.9904], ["In", 0.2485, 0.0109, 0.0011], ["In", 0.0205, 0.7417, 0.9936], ["In", 0.2586, 0.4964, 0.9947], ["In", 0.5116, 0.2499, 0.001], ["In", 0.739, 0.0214, 0.0025], ["In", 0.5286, 0.7208, 0.0036], ["In", 0.7616, 0.4869, 0.0022], ["Y", 0.5046, 0.5078, 0.9424], ["Ba", 0.8962, 0.663, 0.5523], ["O", 0.6599, 0.6356, 0.7804], ["Y", 0.9976, 0.802, 0.4603], ["O", 0.1334, 0.0536, 0.6036], ["O", 0.9912, 0.8253, 0.5174], ["Ba", 0.6457, 0.1095, 0.5808], ["Ba", 0.2064, 0.0697, 0.7264], ["O", 0.5699, 0.2306, 0.6382], ["O", 0.2393, 0.7682, 0.8959], ["O", 0.3174, 0.1927, 0.6205], ["O", 0.0129, 0.854, 0.8577], ["O", 0.0891, 0.6586, 0.4283], ["Y", 0.6738, 0.7845, 0.7434], ["Ba", 0.5108, 0.242, 0.8695], ["O", 0.6915, 0.9102, 0.7881], ["Ba", 0.4184, 0.3775, 0.6046], ["Y", 0.2924, 0.7288, 0.9491], ["O", 0.6355, 0.1483, 0.9767], ["O", 0.4035, 0.0326, 0.763], ["O", 0.3964, 0.3566, 0.9752], ["Ba", 0.3056, 0.7872, 0.7197], ["Ba", 0.9394, 0.3531, 0.5542], ["O", 0.9513, 0.7909, 0.7769], ["O", 0.3976, 0.2495, 0.813], ["O", 0.9814, 0.7928, 0.9416], ["O", 0.5268, 0.7022, 0.7156], ["O", 0.8202, 0.4192, 0.9541], ["O", 0.4434, 0.1391, 0.5408], ["Y", 0.3417, 0.9251, 0.8038], ["O", 0.6677, 0.197, 0.7286], ["O", 0.1954, 0.0428, 0.8284], ["Y", 0.6364, 0.982, 0.8398], ["O", 0.297, 0.583, 0.7427], ["Ba", 0.8897, 0.9828, 0.9026], ["O", 0.1885, 0.8799, 0.7716], ["Ba", 0.2153, 0.7708, 0.5304], ["O", 0.2007, 0.8301, 0.458], ["O", 0.8609, 0.2498, 0.7808], ["O", 0.759, 0.3119, 0.454], ["Ba", 0.4416, 0.8005, 0.6096], ["O", 0.1978, 0.4285, 0.635], ["Ba", 0.2301, 0.4181, 0.5086], ["O", 0.9682, 0.6096, 0.6143], ["Y", 0.6046, 0.5903, 0.6727], ["O", 0.613, 0.6809, 0.6227], ["O", 0.4316, 0.443, 0.5322], ["Y", 0.1269, 0.2535, 0.63], ["Ba", 0.2315, 0.9869, 0.896], ["O", 0.7692, 0.5083, 0.5246], ["Y", 0.5775, 0.3203, 0.6908], ["O", 0.4343, 0.7979, 0.5381], ["O", 0.4098, 0.9885, 0.4557], ["O", 0.8323, 0.6814, 0.4562], ["Y", 0.4966, 0.1961, 0.7643], ["O", 0.3148, 0.9518, 0.6653], ["Y", 0.2791, 0.2573, 0.9376], ["Ba", 0.9664, 0.0213, 0.5601], ["Ba", 0.9133, 0.544, 0.6786], ["Ba", 0.8104, 0.7319, 0.8278], ["O", 0.8249, 0.0168, 0.6122], ["O", 0.745, 0.94, 0.9545], ["Ba", 0.5303, 0.9741, 0.9327], ["O", 0.6058, 0.3599, 0.9252], ["O", 0.6403, 0.1529, 0.8084], ["Y", 0.2282, 0.2228, 0.8242], ["Y", 0.7844, 0.4973, 0.4674], ["O", 0.0372, 0.0088, 0.4505], ["Ba", 0.2882, 0.4017, 0.7063], ["Ba", 0.7732, 0.0365, 0.4756], ["Y", 0.4615, 0.9664, 0.5146], ["O", 0.592, 0.5737, 0.8939], ["O", 0.7192, 0.4493, 0.688], ["O", 0.8915, 0.1727, 0.5183], ["Ba", 0.9828, 0.2357, 0.4595], ["O", 0.8695, 0.0385, 0.8295], ["Y", 0.8013, 0.2029, 0.835], ["O", 0.9665, 0.0323, 0.7504], ["Ba", 0.1066, 0.6141, 0.782], ["Y", 0.4364, 0.0998, 0.6548], ["Y", 0.0332, 0.9456, 0.8041], ["Y", 0.0559, 0.711, 0.8879], ["Ba", 0.5246, 0.2897, 0.4898], ["O", 0.9681, 0.4489, 0.4577], ["O", 0.6389, 0.9846, 0.5201], ["O", 0.4749, 0.466, 0.6662], ["O", 0.8748, 0.614, 0.8907], ["Y", 0.7494, 0.4836, 0.9008], ["O", 0.2163, 0.7533, 0.6069], ["Y", 0.7728, 0.0698, 0.7602], ["O", 0.1641, 0.2605, 0.7708], ["O", 0.6304, 0.589, 0.9815], ["Y", 0.4733, 0.5921, 0.7633], ["O", 0.3206, 0.5361, 0.9413], ["O", 0.4192, 0.2121, 0.7054], ["Ba", 0.7454, 0.4342, 0.7599], ["O", 0.9519, 0.2721, 0.6146], ["O", 0.867, 0.8871, 0.4224], ["Y", 0.1394, 0.5808, 0.6055], ["O", 0.252, 0.9935, 0.5221], ["O", 0.4141, 0.7482, 0.7958], ["O", 0.3133, 0.9116, 0.9611], ["O", 0.9818, 0.4577, 0.741], ["O", 0.2071, 0.2058, 0.4562], ["O", 0.1178, 0.5656, 0.5474], ["O", 0.7964, 0.7159, 0.7031], ["O", 0.823, 0.3358, 0.8764], ["Y", 0.1641, 0.9046, 0.6374], ["O", 0.4555, 0.9532, 0.8559], ["Y", 0.0077, 0.2796, 0.7446], ["Ba", 0.7274, 0.8636, 0.6464], ["O", 0.389, 0.3775, 0.4377], ["O", 0.0722, 0.2248, 0.6883], ["Ba", 0.0306, 0.4179, 0.8905], ["O", 0.0842, 0.5722, 0.8496], ["O", 0.3929, 0.1407, 0.9204], ["O", 0.5221, 0.4082, 0.7493], ["O", 0.616, 0.127, 0.4318], ["O", 0.1538, 0.6386, 0.9796], ["O", 0.4816, 0.7336, 0.9486], ["Ba", 0.8473, 0.1633, 0.6614], ["Ba", 0.7486, 0.7384, 0.9356], ["Ba", 0.4706, 0.7266, 0.8637], ["O", 0.7674, 0.9468, 0.7136], ["O", 0.696, 0.1215, 0.8865], ["Y", 0.2228, 0.0176, 0.4652], ["O", 0.6887, 0.8458, 0.8762], ["O", 0.1638, 0.2755, 0.5565], ["O", 0.0796, 0.8566, 0.6865], ["Ba", 0.5573, 0.61, 0.5247], ["O", 0.9193, 0.1775, 0.945], ["O", 0.2009, 0.2785, 0.8837], ["Y", 0.7464, 0.2367, 0.9331], ["Y", 0.9356, 0.862, 0.7226], ["Y", 0.2677, 0.1303, 0.5645], ["O", 0.167, 0.1403, 0.9697], ["O", 0.5452, 0.9783, 0.6245], ["O", 0.5974, 0.5335, 0.4559]]}, "definitions": "The barrier for holes is the channel's valence edge less the insulator's, and that for electrons is the insulator's conduction edge less the channel's. By our own rule, the glass's valence edge passes over one filled level for every 20 anions, which in oxides usually puts it 0.2 to 0.7 eV under the highest, and with nitrogen can put it further. Its conduction edge passes over up to as many empty levels that are spread over fewer than ten atoms.", "run_times": ["r²SCAN and HSE06 on the channel's crystal in our DFT code (8 atoms): 28 s on 16 vCPUs (AMD EPYC).", "melt, quench and vibrations of the glass with PET-MAD, 6 runs (90 atoms): 1,698 to 1,797 s each on 4 vCPUs (AMD EPYC).", "r²SCAN relaxation of the glass in our DFT code, 6 runs (90 atoms): 256 to 792 s each on 16 vCPUs (AMD EPYC, Intel Xeon).", "levels of the glass in our DFT code, once with HSE06 and twice with dielectric-dependent PBE0, 6 runs (90 atoms): 210 to 489 s each on 16 vCPUs (AMD EPYC).", "melt and quench of the insulator on the channel with PET-MAD, 10 runs (226 atoms): 480 to 1,167 s each on 16 vCPUs (AMD EPYC, Intel Xeon).", "r²SCAN relaxation of the stack in our DFT code, 10 runs (226 atoms): 223 to 738 s each on 16 vCPUs (AMD EPYC, Intel Xeon)."]}